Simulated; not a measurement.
{"formula": "BaIn2Te2Se2", "space_group": "Cccm", "property": "lattice thermal conductivity", "of": {"temperature_K": 600}, "method": {"name": "the phonons' Boltzmann equation with three-phonon, four-phonon and isotope scattering, and wave-like tunnelling between branches, on forces from r²SCAN+rVV10", "program": "The DFT code, phono3py 4.13 and FourPhonon 1.3, with our own scripts for the force constants", "known_error": "In our test of r²SCAN near 300 K on 7 crystals with such strongly damped phonons, it was typically a factor of 1.4 from the measured value, and mostly too low."}, "notes": ["Te and Se are ordered here on sites with like surroundings, over which a real sample may mix them at random. The conductivity is the ordered model's. Scattering by disorder is left out, so the disordered alloy's may be several times lower, above all where it mixes unlike masses.", "The conductivity is a mean over directions, for the perfect lattice as it is at 0 K, whether or not that survives to this temperature.", "The force constants were fitted to the forces in 100 randomly displaced supercells, with Born charges found by perturbation theory with r²SCAN.", "The strongest bonds set the cubic forces' share, which says little of a loosely held atom.", "The carriers' medians are weighted by the heat that each mode carries, and that of the free path needn't be the product of the other two. These medians follow whichever modes still carry the heat, so more scattering can raise them.", "Branches are counted from the lowest at each wavevector.", "The phonons' mesh has 450 wavevectors, and a listed mode's share of the heat is that of all its equivalent wavevectors together. The modes nearest Γ also stand for the longer waves that the mesh misses, so their shares, and those of the lowest frequencies, depend on the mesh. The four-phonon rates are sampled at random, so the lifetime and share of a mode that is scattered mostly that way can be far off.", "Tunnelling between branches is in the conductivity, and is left out of the shares of the heat and of the medians.", "Wavevectors q are in the reciprocal axes of the conventional cell.", "The values leave out spin–orbit coupling.", "The remaining notes are on the crystal's structure and ground state.", "The gap in r²SCAN+rVV10 is typically 20 to 30% too narrow, by our tests.", "With spin–orbit coupling a gap in r²SCAN+rVV10 is usually too narrow, so it needn't be nearer the real one than the gap without."], "caution": "Some of these results are doubtful; see the notes after them.", "structure": {"cell": {"a": 7.017, "b": 11.779, "c": 11.765}, "sites": [["Ba", "4a", 0, 0, 0.25], ["In", "8l", 0.009, 0.2682, 0], ["Te", "8k", 0.25, 0.25, 0.3194], ["Se", "8l", 0.2217, 0.081, 0]], "relaxed_in": "r²SCAN+rVV10", "starting_structure": "a calculated one, made by putting other elements into a structure from the Materials Project or the Crystallography Open Database and relaxing it with the learned potential PET-OMat"}, "values": {"conductivity_W_per_m_K": 0.73, "conductivity_by_axis_W_per_m_K": {"a": 1.0, "b": 0.62, "c": 0.55}, "isotopically_pure_conductivity_W_per_m_K": 0.73, "conductivity_in_100_nm_grains_W_per_m_K": 0.6, "conductivity_by_axis_within_one_100_nm_grain_W_per_m_K": {"a": 0.84, "b": 0.52, "c": 0.44}, "frequency_below_which_heat_is_carried_in_100_nm_grains_cm-1": {"50%": 30, "90%": 86}, "percent_of_heat_by_the_lowest_three_branches_in_100_nm_grains": 57, "lattice_thermal_diffusivity_mm2_per_s": 0.62, "isochoric_heat_capacity_MJ_per_m3_K": 1.18, "heat_carriers": {"median_free_path_nm": 12, "median_speed_km_per_s": 1.5, "median_lifetime_ps": 8.1, "percent_of_heat_capacity_that_carries_half_the_heat": 1.0}, "frequency_below_which_heat_is_carried_cm-1": {"50%": 26, "90%": 82}, "percent_of_heat_by_frequency_cm-1": {"0 to 20": 33, "20 to 30": 25, "30 to 40": 11, "40 to 50": 8, "50 to 60": 5, "60 to 70": 3, "70 to 80": 4, "80 to 90": 4, "90 to 100": 2, "over 100": 5}, "percent_of_heat_by_branch": {"1": 19, "2": 25, "3": 22, "4": 3, "5": 2, "6": 2, "7 to 42": 28}, "modes_that_carry_the_most_heat": [{"branch": 3, "at": "q = (1/9, 0, 0)", "equivalent_wavevectors": 2, "frequency_cm-1": 19, "speed_km_per_s": 3.5, "lifetime_ps": 39, "percent_of_heat": 4.9}, {"branch": 3, "at": "q = (0, 0, 1/5)", "equivalent_wavevectors": 2, "frequency_cm-1": 16, "speed_km_per_s": 2.8, "lifetime_ps": 26, "percent_of_heat": 2.4}, {"branch": 3, "at": "q = (0, 1/5, 0)", "equivalent_wavevectors": 2, "frequency_cm-1": 16, "speed_km_per_s": 2.7, "lifetime_ps": 28, "percent_of_heat": 2.4}, {"branch": 3, "at": "q = (1/9, 0, 1/5)", "equivalent_wavevectors": 4, "frequency_cm-1": 24, "speed_km_per_s": 2.9, "lifetime_ps": 14, "percent_of_heat": 2.3}, {"branch": 2, "at": "q = (1/9, 0, 1/5)", "equivalent_wavevectors": 4, "frequency_cm-1": 14, "speed_km_per_s": 1.8, "lifetime_ps": 36, "percent_of_heat": 2.2}, {"branch": 3, "at": "q = (1/9, 1/5, 0)", "equivalent_wavevectors": 4, "frequency_cm-1": 24, "speed_km_per_s": 3.0, "lifetime_ps": 12, "percent_of_heat": 2.2}, {"branch": 2, "at": "q = (1/9, 1/5, 1/5)", "equivalent_wavevectors": 8, "frequency_cm-1": 17, "speed_km_per_s": 1.7, "lifetime_ps": 21, "percent_of_heat": 2.1}, {"branch": 3, "at": "q = (1/9, 1/5, 1/5)", "equivalent_wavevectors": 8, "frequency_cm-1": 28, "speed_km_per_s": 2.7, "lifetime_ps": 7.8, "percent_of_heat": 2.1}], "heat_capacity_weighted_anharmonic_linewidth_percent_of_frequency": 5.1, "cubic_forces_at_classical_thermal_displacements_percent_of_harmonic": 29, "four_phonon_percent_of_heat_carrying_phonons_scattering": 15, "tunnelling_percent_of_conductivity": 16}, "ground_state": {"method": "r²SCAN+rVV10", "program": "dft", "energy_above_hull_meV_per_atom": 17, "magnetic_order": "none"}, "notes_on_the_results": {"notes": ["The conductivity would be 16% higher without four-phonon scattering, and unchanged in the relaxation-time approximation.", "Our own correction for the longest sound waves, which phono3py's mesh samples poorly, gives 12% of the conductivity.", "The grains' walls are taken to scatter every phonon. The conductivity in grains includes 0.11 W/(m K) of tunnelling, which was calculated again with the walls' scattering added to the modes' widths. The values by axis within one grain include tunnelling.", "Tunnelling isn't calculated again for the mean values without four-phonon scattering and with one isotope of each element, but is held at 0.11 W/(m K).", "By the fitted force constants, the lowest optical mode at Γ is 29 cm⁻¹, with 45% of its kinetic energy on Te and 44% on Ba; and the lowest mode of the waves that double the cell, at q = (0, 0, 1/2), is 20 cm⁻¹, moving the atoms mostly along b, with 36% of its kinetic energy on Te, 27% on In, 19% on Se and 18% on Ba. Under 40 cm⁻¹ the fit can be off by tens of cm⁻¹, and can hide a weak instability. A mode can be low because its atoms are heavy, so these shares needn't show which atom is held most loosely.", "At 600 K its phonons are strongly damped. Heat then also shifts their frequencies, which is left out, and can change the value by a third or more.", "A separate calculation of its harmonic spectrum, by frozen waves, found no imaginary mode at its own wavevectors."]}, "run_times": {"this_property": ["Drawing of randomly displaced supercells: 2 s on 4 vCPUs (AMD EPYC).", "r²SCAN+rVV10 single point, 104 runs: from 12 s (42 atoms, 6 k-points) to 42 s (70 atoms, 2×2×2 k-mesh) on 16 vCPUs, summing to 37 min.", "r²SCAN DFPT permittivity and Born charges with their ground state (14 atoms, 32 k-points, further k-points of its own for the field's response): 63 s on 16 vCPUs (AMD EPYC).", "phono3py and FourPhonon, phonon Boltzmann transport with three-phonon scattering and randomly sampled four-phonon processes, after a fit of force constants to given forces (14 atoms, 450 three-phonon q-points): 2.8 min on 16 vCPUs (AMD EPYC).", "Together these used 11 vCPU-hours."]}}